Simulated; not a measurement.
{"formula": "Ti6MoAl3", "space_group": "P2_1/m", "property": "relaxed structure and formation energy", "method": {"name": "r²SCAN", "program": "dft", "known_error": "On alloys and other crystals with few anions or none in our tests, it missed measured formation enthalpies by 0.05 eV per atom and volumes by 1.5% on average. Its competing phases and elements may have used any of our builds. Put on one zero, their energies agreed within 0.13 meV per atom in nine of ten, but about one magnetic run in fifty ended in another state."}, "notes": ["A learned potential took the relaxation's first steps, and DFT finished it. No distortion of lower symmetry was looked for, except any that an order of spins or orbitals brings, so the crystal may be unstable against one.", "The hull is built from a list of measured and predicted phases of these elements, in the same method. Most of those were relaxed by a learned potential and then loosely by DFT, which in a few left the potential's cell as it was.", "In our tests the cohesive energies of 22 transition metals missed by 0.4 eV per atom on average, and a compound carries its elements' errors in proportion.", "The states at the Fermi level are averaged over about 0.1 eV.", "A label such as Ti1 counts that element's sites, in the structure's order.", "The formation energy is relative to ω-Ti (lower in r²SCAN than its usual form), bcc Mo and fcc Al.", "Our list of phases has no other structure of this formula, so none was compared.", "r²SCAN can give a metal moments that are too large, or that the real one lacks, and can choose the wrong order."], "caution": "Some of these results are doubtful; see the notes after them.", "structure": {"cell": {"a": 7.682, "b": 4.597, "c": 9.806, "beta": 109}, "sites": [["Ti", "2e", 0.0424, 0.25, 0.4128], ["Ti", "2e", 0.2632, 0.25, 0.0108], ["Ti", "2e", 0.3487, 0.25, 0.3163], ["Ti", "2e", 0.4277, 0.25, 0.6162], ["Ti", "2e", 0.6418, 0.25, 0.2008], ["Ti", "2e", 0.8401, 0.25, 0.8171], ["Mo", "2e", 0.5482, 0.25, 0.8993], ["Al", "2e", 0.1396, 0.25, 0.718], ["Al", "2e", 0.7338, 0.25, 0.5198], ["Al", "2e", 0.9498, 0.25, 0.1128]], "relaxed_in": "r²SCAN", "before_relaxation": {"source": "a calculated one from the Alexandria database", "space_group": "P2_1/m", "cell": {"a": 7.673, "b": 4.611, "c": 9.844, "beta": 109.71}, "sites": [["Ti", "2e", 0.0436, 0.25, 0.4169], ["Ti", "2e", 0.2633, 0.25, 0.0125], ["Ti", "2e", 0.3546, 0.25, 0.3238], ["Ti", "2e", 0.4231, 0.25, 0.6172], ["Ti", "2e", 0.6447, 0.25, 0.2054], ["Ti", "2e", 0.8351, 0.25, 0.8206], ["Mo", "2e", 0.5471, 0.25, 0.9007], ["Al", "2e", 0.1334, 0.25, 0.7193], ["Al", "2e", 0.7336, 0.25, 0.5238], ["Al", "2e", 0.9521, 0.25, 0.1173]]}}, "values": {"formation_energy_eV_per_atom": -0.323, "energy_above_hull_meV_per_atom": 45, "cohesive_energy_eV_per_atom": 4.77, "band_gap_eV": 0.0, "states_at_fermi_level_per_eV_per_atom": 0.64, "unenhanced_sommerfeld_coefficient_mJ_per_K2_per_mol_of_atoms": 1.51, "density_g_per_cm3": 4.71, "volume_Å3_per_atom": 16.37, "magnetic_order": "antiferromagnetic", "kind_of_order_is_decided_in_this_method": true, "net_moment_μB_per_formula_unit": 0.0, "dimensions_of_bonding": 3, "is_polar": false, "nearest_neighbours_Å": {"Ti–Mo": 2.62, "Ti–Al": 2.71, "Ti–Ti": 2.8}, "neighbours": {"Ti1": "7 Al at 2.78 to 2.89 Å and 5 Ti at 2.81 to 3.10 Å", "Ti2": "3 Mo (2 at 2.71 and 1 at 2.75 Å), 4 Al (1 at 2.72, 2 at 2.85 and 1 at 2.89 Å) and 7 Ti at 2.85 to 3.33 Å", "Ti3": "8 Ti at 2.80 to 2.85 Å, 4 Al (1 at 2.98, 2 at 2.99 and 1 at 3.06 Å) and 2 Mo at 3.39 Å", "Ti4": "1 Mo at 2.63 Å, 4 Al (1 at 2.71, 2 at 2.74 and 1 at 2.80 Å) and 7 Ti at 2.80 to 3.14 Å [anticuboctahedron]", "Ti5": "3 Mo (2 at 2.73 and 1 at 2.81 Å), 4 Al (1 at 2.77, 2 at 2.80 and 1 at 2.97 Å) and 7 Ti at 2.83 to 3.33 Å", "Ti6": "1 Mo at 2.62 Å, 5 Al (1 at 2.74, 3 at 2.76 and 1 at 2.77 Å) and 6 Ti at 2.80 to 3.19 Å", "Mo": "10 Ti (8 at 2.62 to 2.81 and 2 at 3.39 Å), 2 Al at 3.06 and 3.11 Å and 2 Mo at 3.27 Å", "Al1": "8 Ti at 2.71 to 2.84 Å, 3 Al (2 at 3.04 and 1 at 3.09 Å) and 1 Mo at 3.06 Å [distorted anticuboctahedron]", "Al2": "11 Ti at 2.74 to 2.99 Å and 1 Al at 3.09 Å [anticuboctahedron]", "Al3": "9 Ti at 2.74 to 3.06 Å, 2 Al at 3.04 Å and 1 Mo at 3.11 Å"}, "lowest_mixture_of_other_formulas": [{"formula": "Ti3MoAl2", "space_group": "P-3m1", "share_of_atoms": 0.6, "formation_energy_eV_per_atom": -0.417, "structure_is_from": "our own calculations"}, {"formula": "Ti3Al", "space_group": "P6_3/mmc", "share_of_atoms": 0.4, "formation_energy_eV_per_atom": -0.296, "structure_is_from": "the Materials Project"}], "energy_above_that_mixture_meV_per_atom": 45}, "notes_on_the_results": {"notes": ["Against the structure on which the magnetic orders were first compared, the lowest one's relaxation strains the crystal by up to 1.5% and shifts atoms by up to 0.12 Å."]}, "run_times": {"relaxation_and_ground_state": ["The learned potential PET-MAD, first guess at the structure, which DFT may not use (20 atoms): 18 s on 4 vCPUs (AMD EPYC).", "r²SCAN single point (20 atoms, 36 k-points, spin-polarised): 25 min on 4 vCPUs (Intel Xeon).", "r²SCAN relaxation, 3 runs (spin-polarised): from 70 s (40 atoms, 70 k-points, 7 steps) to 1.9 min (20 atoms, 120 k-points, 10 steps) on 16 vCPUs, summing to 4.8 min.", "r²SCAN single point, 19 runs: from 7 s (20 atoms, 140 k-points, light settings) to 4.0 min (80 atoms, 36 k-points, spin-polarised, light settings) on 16 vCPUs, summing to 17 min.", "r²SCAN single point with band energies (40 atoms, 140 k-points, bands at 135 k-points, spin-polarised): 4.1 min on 16 vCPUs (Intel Xeon).", "Together these used 8.6 vCPU-hours."]}}